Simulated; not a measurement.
{"formula": "MnCoGe", "space_group": "P3m1", "property": "dilute substitutional solute", "of": {"solute": "Zr"}, "method": {"name": "r²SCAN supercell, relaxed in a fixed cell and corrected for its strain", "program": "dft", "known_error": "In pure non-magnetic metals, plain r²SCAN missed 22 measured heats of solution by 0.13 eV on average and up to 0.5, 32 changes of volume by 0.6 Å³ and up to 3.8, with transition metals' the worst, and 18 bindings with a vacancy by 0.07 eV and up to 0.2, and all three heats at saturation were 0.3 to 0.7 eV too high; no compound was checked; no magnet was checked in this functional."}, "notes": ["One atom of Zr took the place of one of Mn or Co or Ge in an antiferromagnetic supercell of 84 atoms that repeats every 10.7 Å, and the atoms were relaxed in the fixed cell. Each of six unlike sites was calculated.", "An element's sites are numbered in the order in which the structure lists them.", "The remaining notes are on the crystal's structure and ground state.", "r²SCAN puts the magnetic metals Cr, Fe and Co too low in energy beside many of their compounds, so one that has been made can seem unstable, most of all where that element is among its competing phases.", "r²SCAN can give a metal moments that are too large, or that the real one lacks, and can choose the wrong order.", "r²SCAN's large moments on Mn made several metals' volumes over 5% too large in our tests."], "caution": "The crystal's structure or ground state is in some doubt; see the notes after the results.", "structure": {"cell": {"a": 4.05, "c": 5.414}, "sites": [["Mn", "1a", 0, 0, 0], ["Mn", "1a", 0, 0, 0.4982], ["Co", "1b", "1/3", "2/3", 0.218], ["Co", "1c", "2/3", "1/3", 0.7158], ["Ge", "1b", "1/3", "2/3", 0.7558], ["Ge", "1c", "2/3", "1/3", 0.2599]], "relaxed_in": "r²SCAN", "starting_structure": "a calculated one from the Materials Project"}, "values": {"replaces": "Mn", "site": ["Mn", "1a", 0, 0, 0], "heat_of_solution_from_its_element_eV": -0.86, "chemical_potential_of_the_replaced_atom_for_that_heat_from_its_element_eV": -0.31, "heat_of_solution_at_saturation_eV": 1.01, "change_of_volume_Å3_per_solute_atom": 8.1}, "ground_state": {"method": "r²SCAN", "program": "dft", "energy_above_hull_meV_per_atom": 66, "magnetic_order": "antiferromagnetic", "kind_of_order_is_decided_in_this_method": false}, "notes_on_the_results": {"notes": ["Its heat of solution on Mn1 is −0.86 eV, counted from ω-Zr (space group P6/mmm, lower in r²SCAN than its usual form), so dissolving it gives off heat. By these energies the host lies above a mixture of other phases, and so can't grow in equilibrium. The conditions that those would set stand in for its growth, with a chemical potential, counted from the element at 0 K, of −0.31 eV for Mn. The heat would be −0.79 eV on Mn2, 0.37 eV on Co1, 0.43 eV on Ge1, 0.52 eV on Co2 and 0.86 eV on Ge2. At saturation the heat on Mn1 is 1.01 eV, with chemical potentials, counted from the elements at 0 K, of −1.88 eV for Zr and −0.31 eV for Mn, in equilibrium with elemental Ge, solid Mn₅Ge₃ from the Materials Project and solid ZrGe₂ from the Materials Project. The higher the heat at saturation, the less dissolves. The host lies 57 meV per atom above its competing phases of other formulas, and is taken as level with them for the chemical potentials, which is a convention: setting them by the host and some of those phases could move a heat by many times that much.", "With the Zr on Mn1, relaxing moves the nearest atoms: 6 Co by 0.08 Å outwards on average; 6 Ge by 0.10 Å outwards on average; 2 Mn by 0.11 Å outwards. The Zr stays on the site, and as nearest neighbours has 6 Co at 2.68 to 2.90 Å, 6 Ge at 2.76 to 2.85 Å and 2 Mn at 2.79 to 2.85 Å. By the cell's stress and the host's bulk modulus, each atom of Zr would swell the crystal by 8.1 Å³, or 63% of a mean atom's volume. For the fixed cell's strain, 0.02 eV has been taken off its energy there. For a large misfit, larger cells changed the heats by up to 0.2 eV in our three tests, and may change them by more. The Zr itself has next to no moment. The cell has a net moment of 3.22 μB.", "On Mn2 the Zr would change the volume by +8.9 Å³, has next to no moment, and has 6 Co at 2.68 to 2.84 Å, 2 Mn at 2.77 to 2.80 Å and 6 Ge at 2.77 to 2.81 Å. On Co1 it would change the volume by +15.4 Å³, has a moment of 0.16 μB, and has 5 Ge at 2.57 to 2.87 Å and 6 Mn at 2.85 Å.", "With the Zr on Ge1, a check fails. It changes the moments of atoms over 5.4 Å away by up to 0.5 μB, so the supercell has left the crystal's magnetic state. With the Zr on Co2, a check fails. It changes the moments of atoms over 5.0 Å away by up to 0.5 μB, so the supercell has left the crystal's magnetic state. That bears only on a much dearer site's figure.", "No site between the atoms was calculated. Each cell was relaxed again after the Zr had been pushed 0.3 Å off its place, so that no symmetry could hold it. That gained no more than 0.02 eV. A lower form may still have been missed. Zero-point motion and the entropy of vibrations are left out.", "The remaining notes are on the crystal's structure and ground state.", "The crystal's structure is within 0.1 Å of space group P6_3mc.", "The crystal's relaxation began in space group P6_3/mmc with 6 atoms in the primitive cell, and didn't keep that symmetry.", "The crystal lies 66 meV per atom above another structure of this formula, one built by analogy with a form of MnRhGe, in space group Ima2.", "Another structure of this formula, one from the Materials Project in space group Pnma, lies 45 meV per atom below the crystal.", "The magnetic order is undecided, since the lowest states are too close to rank with confidence.", "Against the structure on which the magnetic orders were first compared, the lowest one's relaxation strains the crystal by up to 1.4% and shifts atoms by up to 0.14 Å."]}, "run_times": {"this_property": ["Choice of a supercell: 3 s on 16 vCPUs (AMD EPYC).", "r²SCAN single point, 15 runs (spin-polarised): from 2.2 min (12 atoms, 1,260 k-points) to 4.3 min (84 atoms, 18 k-points) on 16 vCPUs (AMD EPYC), summing to 48 min.", "r²SCAN single point, 6 runs (84 atoms, 180 k-points, spin-polarised): 10 to 20 min each on 32 vCPUs, summing to 90 min.", "r²SCAN relaxation in a fixed cell, 18 runs (84 atoms, 18 k-points, spin-polarised): from 5.2 min (5 steps) to 21 min (18 steps) on 16 vCPUs, summing to 2.8 h.", "Together these used 106 vCPU-hours.", "Its runs, timed or not, include those on the perfect crystal, but not any shared ones behind its elements' energies and its competing phases."]}}